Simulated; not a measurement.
{"formula": "K3Au2", "space_group": "Immm", "property": "Mössbauer parameters", "of": {"nucleus": "197Au"}, "method": {"name": "r²SCAN", "program": "dft", "known_error": "Those of linear gold(I) were 11 to 38% too small, and those of square-planar gold(III) up to 1.9 mm/s off, most of all where the measured one is near zero."}, "notes": ["Spin–orbit coupling is left out, which can move the gradients at and beside Au. In our tests it moved some heavy elements' by next to nothing, and Bi's in Bi₂Se₃ by over half.", "The line was fitted to shifts from −1.47 to +2.45 mm/s, so one outside that range may be further off."], "caution": "The crystal's structure or ground state is in some doubt; see the notes after the results.", "structure": {"cell": {"a": 5.041, "b": 7.381, "c": 9.307}, "sites": [["K", "2a", 0, 0, 0], ["K", "4j", 0.5, 0, 0.2946], ["Au", "4h", 0, 0.1904, 0.5]], "relaxed_in": "r²SCAN", "starting_structure": "a calculated one from the Open Quantum Materials Database"}, "values": {"sites": {"Au": {"isomer_shift_mm_per_s": null, "quadrupole_splitting_mm_per_s": -1.26, "Vzz_1e21_V_per_m2": -11.1, "asymmetry": 0.66, "Vzz_axis": "along b (towards a neighbouring Au)"}}}, "ground_state": {"method": "r²SCAN", "program": "dft", "energy_above_hull_meV_per_atom": 6, "magnetic_order": "none"}, "notes_on_the_results": {"notes": ["The parameters are for atoms at rest. Velocities are for the γ ray of 77.3 keV. The splitting has the sign of eQVzz, for the ground level's tabulated quadrupole moment Q of +547 mb (Stone, IAEA, INDC(NDS)-0833, 2021).", "At Au the isomer shift comes out as +6.83 mm/s.", "By Löwdin's projections in the DFT code, Au's d orbitals hold 9.92 electrons, and dxy + dx²−y² − (dxz + dyz)/2 − dz² is +0.02, with z along the axis of Vzz. These counts move charge from anions to cations, so they compare only between sites with like neighbours, and to about 0.03 electron. A positive imbalance makes Vzz more positive, but uneven p orbitals, which aren't counted, often outweigh it.", "The isomer shift is against a source in Pt, from the density at the nucleus by a straight line that is fitted to the measured shifts of 12 sites. It misses those by nearly a fifth of their range, so the shift isn't given as a value.", "The remaining notes are on the crystal's structure and ground state.", "The crystal lies 6 meV per atom above another structure of this formula, one from our own calculations in space group C2/c."]}, "run_times": {"this_property": ["r²SCAN single point with electric field gradients (5 atoms, 2,304 k-points): 93 s on 4 vCPUs (Intel Xeon).", "r²SCAN single point with electric field gradients on a coarser k-mesh as a check (5 atoms, 1,215 k-points): 21 s on 4 vCPUs (Intel Xeon).", "r²SCAN single point (5 atoms, 600 k-points): 20 s on 4 vCPUs (Intel Xeon).", "Together these used 8.9 vCPU-minutes."]}}